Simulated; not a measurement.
{"formula": "SrReCl6", "space_group": "R-3", "property": "band gap", "method": {"name": "HSE06, without phonons or spin–orbit coupling", "program": "dft", "known_error": "In our one test on a magnet of a 4d or 5d metal HSE06's gap was about 2 eV wider than the measured one, and in 44 magnetic insulators of 3d metals it missed by 0.7 eV on average."}, "notes": ["Whether the gap is direct is judged in the zone of the magnetic cell, which is twice as large as the crystal's primitive cell and folds its bands.", "Excitations within a partly filled d shell can absorb light far below this gap.", "Spin–orbit coupling, which is left out, may change this gap.", "The remaining notes are on the crystal's structure and ground state.", "The magnetic orders were compared without spin–orbit coupling, which is strong on Re, and can change which is lowest.", "r²SCAN+rVV10 can choose the wrong magnetic order, or give one to a crystal that really has none."], "structure": {"cell": {"a": 6.38, "c": 17.845}, "sites": [["Sr", "3a", 0, 0, 0], ["Re", "3b", 0, 0, 0.5], ["Cl", "18f", 0.0117, 0.3859, 0.0909]], "relaxed_in": "r²SCAN+rVV10", "starting_structure": "a calculated one from the Alexandria database"}, "values": {"band_gap_eV": 2.89, "gap_type": "indirect", "least_direct_gap_eV": 2.95, "band_gap_with_spin_orbit_eV": null}, "ground_state": {"method": "r²SCAN+rVV10", "program": "dft", "energy_above_hull_meV_per_atom": 22, "band_gap_eV": 1.81, "band_gap_with_spin_orbit_eV": 1.6, "magnetic_order": "antiferromagnetic"}, "notes_on_the_results": {"notes": ["HSE06 with spin–orbit coupling isn't set up here for magnets. The change that the coupling makes in r²SCAN+rVV10 would leave a gap of 2.68 eV, but what it does to this partly filled shell there needn't hold in HSE06."]}, "run_times": {"this_property": ["HSE06 single point with band energies (16 atoms, 18 k-points, bands at 9 k-points, spin-polarised): 50 s on 16 vCPUs (Intel Xeon)."]}}